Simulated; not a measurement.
{"formula": "Sc5Mg4", "space_group": "I4/mmm", "property": "magnetic moments under pressure", "method": {"name": "r²SCAN, from cells of slightly less and more volume with the shape and atoms relaxed, at 0 K", "program": "dft", "known_error": "In our tests of r²SCAN on three strongly magnetic metals, the net moment's fall with pressure was within 12% of the measured one in two of them, but three times too small in YFe₂, and in 29 crystals whose d ln m/d ln V was 1 or more, another meta-GGA found no magnetic order in half, and typically differed by a factor of two in the rest."}, "notes": ["The remaining notes are on the crystal's structure and ground state.", "r²SCAN can give a metal moments that are too large, or that the real one lacks, and can choose the wrong order."], "caution": "The crystal's structure or ground state is in some doubt; see the notes after the results.", "values": {"log_moment_slope_with_log_volume": 1.14, "hydrostatic_bulk_modulus_GPa": 47.8}, "structure": {"cell": {"a": 9.601, "c": 4.67}, "sites": [["Sc", "2a", 0, 0, 0], ["Sc", "8h", 0.3352, 0.3352, 0], ["Mg", "8i", 0.3367, 0, 0]], "relaxed_in": "r²SCAN", "starting_structure": "a calculated one from the Alexandria database"}, "ground_state": {"method": "r²SCAN", "program": "dft", "energy_above_hull_meV_per_atom": 46, "magnetic_order": "antiferromagnetic", "kind_of_order_is_decided_in_this_method": false}, "notes_on_the_results": {"notes": ["With 2% less and more volume (steps of 0.02 in ln V), and the shape and atoms relaxed, in the same magnetic order, the pressure changes by +0.99 and −0.92 GPa, which is a bulk modulus of 47.8 GPa. Each 1% of volume changes a by 0.33% and c by 0.34%.", "The integral of the spin density's size, which is 0.43 μB per atom, changes by −2.33% when squeezed and by +2.23% when stretched, so d ln m/d ln V is 1.14.", "The remaining notes are on the crystal's structure and ground state.", "The magnetic order is undecided, since the lowest states are too close to rank with confidence."]}, "run_times": {"this_property": ["r²SCAN relaxation in a fixed cell, 7 runs (18 atoms, 275 k-points, spin-polarised): from 24 s (1 step) to 58 s (3 steps) on 16 vCPUs (AMD EPYC), summing to 4.7 min."]}}